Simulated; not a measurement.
{"formula": "SiC", "crystal": "4H-SiC", "space_group": "P6_3mc", "property": "how much a point defect lowers the lattice thermal conductivity", "of": {"defect": "Co on C's site", "site": "2a (0, 0, 0.1874)", "charge": 1, "unpaired_electrons": 0, "guest's_distance_from_that_site_in_r²SCAN_Å": 1.2, "masses_amu": {"Co": 58.9, "C": 12.0}, "1e20_per_cm3_as_percent_of_the_atoms": 0.1}, "series": ["Defects on C's site in 4H-SiC, at a charge of +1, as scatterers of heat", "Co on C's site in 4H-SiC, at each charge, as a scatterer of heat", "Co on C's site in different crystals, at a charge of +1, as a scatterer of heat"], "method": {"programs": "VASP 6.6.1 for the forces, phono3py 4.13 for three-phonon scattering and the Boltzmann equation, FourPhonon 1.3 for four-phonon scattering, and our own scripts for the sum over the three lowest branches, isotope scattering (by Tamura's formula), relaxations, force constants and T-matrix", "steps": ["The defect's spin and starting structure were taken from a separate search of ours in VASP, among several structures. By that search's energies in r²SCAN, set against HSE06's band edges, this is its stable charge for Fermi levels from 0.52 to 2.37 eV above the valence-band top, in a gap of 3.14 eV.", "It was relaxed in r²SCAN in supercells of 72 and 256 sites, and from r²SCAN's structure in HSE06 and in PBEsol in 72, each at that method's own lattice constants, in a uniform background charge. Since one k-point can distort a defect in the small supercell, r²SCAN relaxed it there with 3 symmetric ones, and the force that one alone then leaves was taken out of the other two methods' relaxations. Its distances and stretching constants are given for the large supercell in r²SCAN, and for the small one in the other two.", "In each of those, force constants were calculated for the guest and its first neighbours, and for any far-moved or spin-bearing atoms and their neighbours, by moves of ±0.02 Å, with symmetry used for equivalent atoms. In r²SCAN's small supercell that was done for the nearest 21 atoms, out to about the second neighbours, and every method takes the outer ones' part from there. HSE06 and PBEsol take the change from the small supercell to the large one from r²SCAN. Further out, to about 8 Å, the change in the force constants comes from the defect's strain and the pure crystal's third-order constants.", "Each phonon's rate of scattering is the T-matrix's, which holds to all orders for one defect in an endless crystal (after Mingo and others, 2010). It's averaged over the defect's orientations, multiplied by the concentration, and added to the phonon's other rates. A rate that is given for a frequency is a weighted mean over the phonons within about 12% of it, each scaled to it as the fourth power (or within about 20% and as the square, for the pure crystal's). So near a sharp resonance it can be far from the rate at that very frequency. Mass and bonds interfere, so their separate parts don't add up to the whole. A resonance here is a frequency at which one scattering channel's phase shift rises through an odd multiple of π/2, where that channel scatters as strongly as it can. It may be sharp or very broad, and is counted only if the shift goes on by at least 0.1π before it falls back. The shifts are found with the crystal's spectrum smoothed over about 0.2% of its highest frequency, so a resonance that needs a sharper feature of that spectrum, such as a flat band's edge, isn't counted. In 200 tests on coarser grids of frequencies and wavevectors, 96% gave the same result within 3%. In the others the lowest resonance moved by up to 60%, or was found on only one grid.", "The pure crystal was relaxed in each method, at 0 K and with no thermal expansion. HSE06's was relaxed in r²SCAN with the hybrid's change in the forces and stress added, as found in a supercell of 72 atoms.", "Its harmonic force constants come from moving each atom by ±0.02 Å, in r²SCAN in a supercell of 256 atoms. HSE06's and PBEsol's are those, plus the method's own difference from r²SCAN in 72 atoms. Each supercell has one k-point, away from Γ, and a cutoff of 420 eV. The dipoles' long-range part has VASP's Born charges in PBEsol, and the electronic permittivity in r²SCAN from our DFT code. It's multiplied by 1.02 in HSE06 and 0.92 in PBEsol, as fitted to their distant force constants.", "Its third- and fourth-order constants were fitted to the forces in small, randomly shaken supercells, in r²SCAN and in PBEsol. HSE06 has no fit of its own. It takes r²SCAN's, with the third order multiplied by 1.03, the ratio of the two methods' cubic forces in one shaken supercell.", "The conductivity is the lattice's alone, with three-phonon, four-phonon and natural isotope scattering, and is a mean over directions unless one is named. Relaxation times were summed over a mesh of 3,703 wavevectors, except in the three lowest branches, which our own script summed over 6,000 distinct ones that crowd towards Γ. There the three- and four-phonon rates are interpolated, with the three-phonon ones near Γ calculated on meshes two and four times as fine. For longer waves than were calculated, both are taken to fall as the square of the frequency. What the full solution of the Boltzmann equation adds to the relaxation times' result was taken from a mesh of 1,125 wavevectors, and the tunnelling between branches was added."], "known_error": "This method missed our pass mark against measurements at 300 K. For 11 impurities that give few free carriers, r²SCAN's added thermal resistivity is typically off by a factor of 1.6, either way, where the mark was 1.5. The worst three are off by 2.5 to 3, and the conductivity itself typically by 22%. Of 21 pairs of their samples that differ clearly, 15 are in the right order. A twelfth impurity gave no result. It's much worse for dopants that give free carriers. For five in Si, 3C-SiC and GaN, the measured added resistivity is typically four times r²SCAN's, and can be far more, probably because the carriers' own scattering is left out. So these values aren't those of a crystal with that many free carriers. The change in the force constants is cut off beyond the nearest atoms, in every method alike. Against r²SCAN's own forces for a frozen sound wave, on ten dopants, that put the bonds' part of the scattering off by about 10% in the middle of the acoustic band, and by a typical factor of 1.5 (2.7 at worst) at the lowest frequencies tested, either way. Against published calculations of 12 defects, r²SCAN's added resistivity is within 40% for nine. For three shallow dopants it's about two to four times smaller than theirs, which we haven't explained."}, "results": {"r²SCAN": {"mean_conductivity_at_300_K_without_free_carriers_W_per_m_K": {"pure": 412, "1e17 per cm³": 409, "1e18 per cm³": 389, "1e19 per cm³": 288, "1e20 per cm³": 125, "1e21 per cm³": 40.2}, "defects_per_cm3_that_lower_it_by": {"a tenth": 2e+18, "half": 3e+19}, "with_1e20_defects_per_cm3": {"fall_at_300_K_percent": 70, "added_thermal_resistivity_at_300_K_m_K_per_kW": 5.6, "conductivity_at_300_K_with_part_of_the_scattering_W_per_m_K": {"the change of mass alone": 215, "the change of the bonds alone": 153}, "other_conductivities_W_per_m_K": {"across c, at 300 K": {"pure": 438, "with_defects": 125}, "along c, at 300 K": {"pure": 360, "with_defects": 124}, "at 200 K": {"pure": 898, "with_defects": 189}, "at 400 K": {"pure": 260, "with_defects": 98.3}, "at 600 K": {"pure": 150, "with_defects": 72.7}, "with boundaries that limit free paths to 20 nm, at 300 K": {"pure": 32.1, "with_defects": 22.3}, "with boundaries that limit free paths to 100 nm, at 300 K": {"pure": 93.8, "with_defects": 42.2}, "with boundaries that limit free paths to 1000 nm, at 300 K": {"pure": 233, "with_defects": 64.4}}, "below_which_half_of_the_heat_is_carried_by_relaxation_times_at_300_K": {"frequency_THz": {"pure": 5.1}, "free_path_nm": {"pure": 700}}, "mean_scattering_rates_of_phonons_at_300_K_per_ns": {"2 THz": {"by_the_defects": 1.7, "by_their_mass_alone": 0.22, "by_their_bonds_alone": 0.88, "in_the_pure_crystal": 1.9}, "3 THz": {"by_the_defects": 170, "by_their_mass_alone": 1.3, "by_their_bonds_alone": 8.9, "in_the_pure_crystal": 6.6}, "4 THz": {"by_the_defects": 42, "by_their_mass_alone": 5.6, "by_their_bonds_alone": 150, "in_the_pure_crystal": 6.6}, "6 THz": {"by_the_defects": 260, "by_their_mass_alone": 77, "by_their_bonds_alone": 49, "in_the_pure_crystal": 22}, "8 THz": {"by_the_defects": 160, "by_their_mass_alone": 130, "by_their_bonds_alone": 150, "in_the_pure_crystal": 30}, "12 THz": {"by_the_defects": 150, "by_their_mass_alone": 53, "by_their_bonds_alone": 140, "in_the_pure_crystal": 100}}}, "lowest_resonance": {"frequency_THz": 3.2}, "the_guest's_neighbours": [{"to": "3 Si", "distance_Å": 2.07, "stretching_constant_eV_per_Å2": 13.6}, {"to": "1 C", "distance_Å": 2.2, "stretching_constant_eV_per_Å2": 3.0}, {"to": "2 C", "distance_Å": 2.21, "stretching_constant_eV_per_Å2": 2.7}, {"to": "1 Si", "distance_Å": 2.99, "stretching_constant_eV_per_Å2": -3.2}], "C's_neighbours_in_the_pure_crystal": [{"to": "4 Si", "distance_Å": 1.89, "stretching_constant_eV_per_Å2": 10.1}], "principal_stiffnesses_against_moving_that_atom_alone_eV_per_Å2": {"Co": [11.0, 22.9, 23.4], "C in the pure crystal": [25.3, 25.3, 25.5]}}, "HSE06": {"mean_conductivity_at_300_K_without_free_carriers_W_per_m_K": {"pure": 454, "1e17 per cm³": 451, "1e18 per cm³": 427, "1e19 per cm³": 310, "1e20 per cm³": 126, "1e21 per cm³": 38.9}, "defects_per_cm3_that_lower_it_by": {"a tenth": 1.9e+18, "half": 2.7e+19}, "with_1e20_defects_per_cm3": {"fall_at_300_K_percent": 72, "added_thermal_resistivity_at_300_K_m_K_per_kW": 5.7, "conductivity_at_300_K_with_part_of_the_scattering_W_per_m_K": {"the change of mass alone": 229, "the change of the bonds alone": 155}, "other_conductivities_W_per_m_K": {"across c, at 300 K": {"pure": 482, "with_defects": 127}, "along c, at 300 K": {"pure": 396, "with_defects": 126}, "at 200 K": {"pure": 973, "with_defects": 185}, "at 400 K": {"pure": 287, "with_defects": 102}, "at 600 K": {"pure": 165, "with_defects": 76.5}, "with boundaries that limit free paths to 20 nm, at 300 K": {"pure": 33.0, "with_defects": 22.9}, "with boundaries that limit free paths to 100 nm, at 300 K": {"pure": 98.2, "with_defects": 43.7}, "with boundaries that limit free paths to 1000 nm, at 300 K": {"pure": 251, "with_defects": 66.9}}, "below_which_half_of_the_heat_is_carried_by_relaxation_times_at_300_K": {"frequency_THz": {"pure": 5.1}, "free_path_nm": {"pure": 820}}, "mean_scattering_rates_of_phonons_at_300_K_per_ns": {"2 THz": {"by_the_defects": 2.5, "by_their_mass_alone": 0.22, "by_their_bonds_alone": 1.2, "in_the_pure_crystal": 1.8}, "3 THz": {"by_the_defects": 350, "by_their_mass_alone": 1.3, "by_their_bonds_alone": 16, "in_the_pure_crystal": 6.0}, "4 THz": {"by_the_defects": 29, "by_their_mass_alone": 5.6, "by_their_bonds_alone": 270, "in_the_pure_crystal": 5.9}, "6 THz": {"by_the_defects": 250, "by_their_mass_alone": 77, "by_their_bonds_alone": 42, "in_the_pure_crystal": 20}, "8 THz": {"by_the_defects": 160, "by_their_mass_alone": 120, "by_their_bonds_alone": 150, "in_the_pure_crystal": 30}, "12 THz": {"by_the_defects": 150, "by_their_mass_alone": 52, "by_their_bonds_alone": 140, "in_the_pure_crystal": 91}}}, "lowest_resonance": {"frequency_THz": 3.0}, "the_guest's_neighbours": [{"to": "3 Si", "distance_Å": 2.07, "stretching_constant_eV_per_Å2": 13.3}, {"to": "1 C"}, {"to": "2 C", "distance_Å": 2.19, "stretching_constant_eV_per_Å2": 3.3}, {"to": "1 Si", "distance_Å": 3.08, "stretching_constant_eV_per_Å2": -3.4}], "C's_neighbours_in_the_pure_crystal": [{"to": "4 Si", "distance_Å": 1.88, "stretching_constant_eV_per_Å2": 10.6}], "principal_stiffnesses_against_moving_that_atom_alone_eV_per_Å2": {"Co": [11.0, 22.8, 23.2], "C in the pure crystal": [26.1, 26.1, 26.2]}}, "PBEsol": {"mean_conductivity_at_300_K_without_free_carriers_W_per_m_K": {"pure": 415, "1e17 per cm³": 412, "1e18 per cm³": 391, "1e19 per cm³": 286, "1e20 per cm³": 114, "1e21 per cm³": 34.1}, "defects_per_cm3_that_lower_it_by": {"a tenth": 1.9e+18, "half": 2.7e+19}, "with_1e20_defects_per_cm3": {"fall_at_300_K_percent": 72, "added_thermal_resistivity_at_300_K_m_K_per_kW": 6.3, "conductivity_at_300_K_with_part_of_the_scattering_W_per_m_K": {"the change of mass alone": 211, "the change of the bonds alone": 139}, "other_conductivities_W_per_m_K": {"across c, at 300 K": {"pure": 440, "with_defects": 115}, "along c, at 300 K": {"pure": 363, "with_defects": 113}, "at 200 K": {"pure": 888, "with_defects": 162}, "at 400 K": {"pure": 262, "with_defects": 92.8}, "at 600 K": {"pure": 151, "with_defects": 70.3}, "with boundaries that limit free paths to 20 nm, at 300 K": {"pure": 31.6, "with_defects": 22.0}, "with boundaries that limit free paths to 100 nm, at 300 K": {"pure": 92.0, "with_defects": 41.7}, "with boundaries that limit free paths to 1000 nm, at 300 K": {"pure": 230, "with_defects": 64.0}}, "below_which_half_of_the_heat_is_carried_by_relaxation_times_at_300_K": {"frequency_THz": {"pure": 4.9}, "free_path_nm": {"pure": 850}}, "mean_scattering_rates_of_phonons_at_300_K_per_ns": {"2 THz": {"by_the_defects": 5.9, "by_their_mass_alone": 0.26, "by_their_bonds_alone": 2.0, "in_the_pure_crystal": 2.2}, "3 THz": {"by_the_defects": 110, "by_their_mass_alone": 1.6, "by_their_bonds_alone": 45, "in_the_pure_crystal": 6.0}, "4 THz": {"by_the_defects": 24, "by_their_mass_alone": 7.0, "by_their_bonds_alone": 190, "in_the_pure_crystal": 5.8}, "6 THz": {"by_the_defects": 230, "by_their_mass_alone": 100, "by_their_bonds_alone": 46, "in_the_pure_crystal": 23}, "8 THz": {"by_the_defects": 150, "by_their_mass_alone": 93, "by_their_bonds_alone": 130, "in_the_pure_crystal": 35}, "12 THz": {"by_the_defects": 150, "by_their_mass_alone": 50, "by_their_bonds_alone": 140, "in_the_pure_crystal": 100}}}, "lowest_resonance": {"frequency_THz": 2.6}, "the_guest's_neighbours": [{"to": "2 Si", "distance_Å": 2.09, "stretching_constant_eV_per_Å2": 12.5}, {"to": "1 Si", "distance_Å": 2.09, "stretching_constant_eV_per_Å2": 11.7}, {"to": "1 C"}, {"to": "2 C", "distance_Å": 2.18, "stretching_constant_eV_per_Å2": 3.4}, {"to": "1 Si", "distance_Å": 3.13, "stretching_constant_eV_per_Å2": -3.1}], "C's_neighbours_in_the_pure_crystal": [{"to": "4 Si", "distance_Å": 1.89, "stretching_constant_eV_per_Å2": 10.2}], "principal_stiffnesses_against_moving_that_atom_alone_eV_per_Å2": {"Co": [9.4, 21.6, 22.0], "C in the pure crystal": [24.3, 24.3, 24.3]}}}, "structure": {"host": {"cell_in_Å": {"r²SCAN": {"a": 3.076, "c": 10.071}, "HSE06": {"a": 3.069, "c": 10.048}, "PBEsol": {"a": 3.079, "c": 10.08}}, "sites_in_r²SCAN": [["Si", "2a", 0.0, 0.0, 0.0], ["Si", "2b", 0.3333, 0.6667, 0.25], ["C", "2a", 0.0, 0.0, 0.1874], ["C", "2b", 0.3333, 0.6667, 0.4381]], "starting_structure": "a calculated one from the Alexandria database"}, "the_guest's_place_in_r²SCAN_as_fractions_of_the_cell": [0.423, 0.211, 0.148], "nearby_atoms_in_r²SCAN_in_Å_from_the_guest_with_x_along_a_and_y_in_the_plane_of_a_and_b": [["Co", 0.0, 0.0, 0.0], ["Si", -1.05, 1.37, 1.14], ["Si", 0.66, -1.59, 1.14], ["Si", -1.06, -0.61, -1.68], ["C", 0.56, 0.33, -2.11], ["C", 2.11, -0.56, 0.4], ["C", 0.57, 2.1, 0.4], ["Si", 2.12, -0.59, -1.51], ["Si", 2.12, 1.23, 1.07], ["Si", 0.55, 2.13, -1.51], ["Si", -2.44, -1.41, 0.99], ["C", -2.55, 2.15, 0.41], ["C", 0.58, -3.28, 0.41], ["C", -2.56, 0.33, -2.16], ["C", -0.99, -2.39, -2.16]]}, "notes": {"on all the methods": ["These values are for this defect alone, spread at random, with no clusters or precipitates. The higher concentrations may be far more than the crystal can dissolve.", "A charged defect comes with free carriers or with other defects that balance its charge, and their own scattering is left out, as is any heat that carriers conduct. For a shallow dopant, the free carriers can scatter more than the dopant does.", "The charge's pull on the ions is included only within the supercell. In 16 tests in r²SCAN, carrying it on to 11 Å by Coulomb's law typically raised the added resistivity by about 10% (from −4 to +21%), so it's probably a little low here, unless other charges screen that pull. The rates at the lowest frequencies typically rose by half, and at most nearly threefold, while some others fell. In 56 more tests it moved the lowest resonance by over 10% in about a tenth, and at most by a factor of two.", "In r²SCAN the guest has moved 1.2 Å off the site of the C that it replaces, so it isn't a plain substitution, and is more like an interstitial beside a vacancy.", "Spin–orbit coupling is left out.", "In r²SCAN, the added resistivity at 1e20 per cm³ changes by 4.3% without the finest mesh of wavevectors, by relaxation times, and by 0.68% if the second neighbours' own force constants come from the strain alone.", "In the small supercell, one k-point leaves a force of up to 0.20 eV/Å in r²SCAN on the structure that was relaxed with several. So the defect feels its periodic images strongly there, and the other methods' differences from r²SCAN are less sure.", "The pure crystal's own force constants and scattering rates were calculated once beforehand, in 392 core-hours, which the runs below leave out.", "VASP prints its BRMIX warning once in a charged cell's first, rough run, since that starts from neutral atoms' density. That one is harmless."], "on PBEsol": ["One distortion of the atoms around the defect is nearly unstable, with 4.6% of its stiffness in the pure crystal. Small errors in the force constants then matter much, so these values are rough."]}, "run_times": ["r²SCAN relaxation in VASP, 3 runs (72 to 256 atoms): 373 to 2,027 s each on 32 vCPUs (AMD EPYC, Intel Xeon).", "r²SCAN relaxation in VASP (72 atoms): 61 s on 16 vCPUs (AMD EPYC).", "r²SCAN force constants in VASP, 2 runs (72 atoms): 444 to 2,382 s each on 16 vCPUs (AMD EPYC).", "the change in the force constants, and the supercell's stability, 4 runs: 2 s each on 4 vCPUs (AMD EPYC, Intel Xeon).", "r²SCAN force constants in VASP, 6 runs (256 atoms): 1,844 to 4,543 s each on 32 vCPUs (AMD EPYC, Intel Xeon).", "the T-matrix, and the Boltzmann equation in phono3py, 3 runs: 249 to 372 s each on 16 vCPUs (Intel Xeon).", "the scattering's phase shifts, for any resonances, 3 runs: 64 to 91 s each on 16 vCPUs (AMD EPYC).", "HSE06 relaxation in VASP (72 atoms): 945 s on 16 vCPUs (Intel Xeon).", "HSE06 force constants in VASP, 2 runs (72 atoms): 1,666 to 6,067 s each on 16 vCPUs (Intel Xeon).", "PBEsol relaxation in VASP (72 atoms): 125 s on 16 vCPUs (Intel Xeon).", "PBEsol force constants in VASP (72 atoms): 712 s on 16 vCPUs (AMD EPYC)."]}